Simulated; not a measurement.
{"material": "HfSn on 4H-SiC(0001)", "family": "contacts to silicon carbide", "design": {"semiconductor": "4H-SiC", "face": "(0001)", "contact": "HfSn"}, "name": "HfSn on 4H-SiC(0001)", "semiconductor": "4H-SiC", "semiconductor_face": "(0001)", "contact": "HfSn", "contact_structure": "relaxed from COD 2310242", "contact_space_group": "P2_13", "spin": "none, so any magnetic order is left out", "terminating_element": null, "segregated_element": null, "method": "Periodic cells of alternating semiconductor and contact, each with two interfaces and its own orientation of the contact, which takes the strain. The learned potential PET-MAD chose each cell's endings and arrangement. Our DFT code then relaxed all but the semiconductor's middle in r²SCAN (PAW, 480 eV). A barrier joins r²SCAN's Fermi level to the bulk's HSE06 band edges through the electrostatic potential in that middle, with spin–orbit coupling in the valence edge. It is the named face's, and the interface energy is the mean of that face's and the opposite one's. The interface energy is against the bulk semiconductor and the strained contact, whose strain energy is the learned potential's, at the chemical potentials given, which are in the middle of any range that is left free, and against the pure element for any added atoms. That with no reservoir has each cell at the potentials that favour it least, of those that the two crystals allow. A relaxation has settled once its forces are under 0.12 eV/Å and the next step promises under 0.03 eV, or once they are under 0.35 eV/Å and two steps have gained under 0.03 eV.", "check_against_measurements": {"summary": "This method failed its comparison with measurements on such contacts. Against 8 published barriers of cleanly laid or reacted contacts on bare 6H-SiC, it was 0.39 eV off (root mean square), and 0.18 eV too high on average. Seven more, on oxygen-covered 3C-SiC, were 0.71 eV too low. Over all 15, the difference between two contacts was 0.51 eV off, which is worse than the 0.41 eV of predicting none, and had the right sign in only 12 of 23 pairs that differ by 0.2 eV or more. Most compounds, and interface energies, are unchecked. The calculated gaps are 0.11 to 0.14 eV under the measured ones in Hara's thesis (Kyoto University). So these values are this method's, and aren't known to be a real contact's.", "properties": {}}, "notes": ["on this polar face the barrier is rough, as the potential's slope in the semiconductor's middle is followed in a straight line to the face", "every interface is clean and at 0 K; the search lets the outer 3 to 4 Å of each crystal mix, which for a reactive metal can take up most or all of the contact, as that may be only 11 Å thick", "the search is short and can miss the lowest arrangement, and the barriers have no image lowering or band bending", "the k-mesh is shifted to leave out the zone's centre, so states at a band's very edge aren't sampled; a negative barrier means that the Fermi level lies in the band, and its size is rough", "VASP supplied the band edges' small steps from the k-mesh to the true extrema, and the spin–orbit shift", "the search could add or remove outer atoms, so the element that meets the contact needn't be the one that usually ends this face"], "electron_barrier_eV": 0.96, "hole_barrier_eV": 2.18, "hse06_band_gap_eV": 3.14, "interface_energy_J_per_m2": 1.3, "interface_energy_with_no_reservoir_J_per_m2": 1.63, "values_are": "means over the cells", "cells_without_a_result": 0, "barrier_standard_error_eV": 0.19, "barrier_standard_error_is": "from the 0.27 eV by which such a contact's cells usually scatter", "chemical_potentials_against_the_elements_eV": {"Si": -0.36, "C": -0.36, "Hf": -0.36, "Sn": -0.36}, "cells": [{"contact_face": "(111)", "contact_strains_percent": [2.0, 2.0], "area_angstrom2": 57.4, "formula": "C63Hf22Si63Sn16", "electron_barrier_eV": 0.92, "hole_barrier_eV": 2.22, "interface_energy_J_per_m2": 1.26, "rough_electron_barrier_at_the_opposite_face_eV": 1.42, "k_mesh": [4, 4, 1], "largest_force_eV_per_angstrom": 0.121, "relaxation_settled": true, "thickest_mixed_layer_angstrom": 0.0, "contact_atoms": 38, "contact_atoms_over_3.6_angstrom_from_the_semiconductors": 24, "structure_from_the_learned_potential": {"lattice_angstrom": [[-1.538, -7.991, 0.0], [6.152, -5.327, 0.0], [1.588, 2.652, 37.311]], "species": ["Hf", "Hf", "Hf", "Sn", "Hf", "Sn", "Sn", "Sn", "Hf", "Hf", "Hf", "Hf", "C", "C", "C", "C", "C", "C", "C", "Si", "Si", "Si", "Si", "Si", "Si", "Si", "C", "C", "C", "C", "C", "C", "C", "Si", "Si", "Si", "Si", "Si", "Si", "Si", "C", "C", "C", "C", "C", "C", "C", "Si", "Si", "Si", "Si", "Si", "Si", "Si", "C", "C", "C", "C", "C", "C", "C", "Si", "Si", "Si", "Si", "Si", "Si", "Si", "C", "C", "C", "C", "C", "C", "C", "Si", "Si", "Si", "Si", "Si", "Si", "Si", "C", "C", "C", "C", "C", "C", "C", "Si", "Si", "Si", "Si", "Si", "Si", "Si", "C", "C", "C", "C", "C", "C", "C", "Si", "Si", "Si", "Si", "Si", "Si", "Si", "C", "C", "C", "C", "C", "C", "C", "Si", "Si", "Si", "Si", "Si", "Si", "Si", "C", "C", "C", "C", "C", "C", "C", "Si", "Si", "Si", "Si", "Si", "Si", "Si", "Hf", "Hf", "Hf", "Hf", "Hf", "Sn", "Hf", "Sn", "Sn", "Sn", "Hf", "Hf", "Hf", "Sn", "Hf", "Sn", "Sn", "Sn", "Hf", "Hf", "Hf", "Sn", "Hf", "Sn", "Sn", "Sn"], "cartesian_positions_angstrom": [[3.588, -10.442, -15.356], [6.085, -5.89, -15.357], [2.639, -5.011, -15.361], [0.004, -3.556, -14.392], [1.543, -8.002, -14.434], [-0.629, -6.616, -13.367], [3.829, -6.823, -13.359], [1.42, -10.573, -13.363], [0.364, -1.661, -12.138], [1.468, -4.824, -12.147], [4.36, -9.538, -12.123], [4.613, -4.448, -11.995], [6.107, -5.374, -10.441], [3.058, -5.273, -10.441], [3.131, -10.675, -10.442], [1.483, -2.675, -10.41], [0.013, -5.274, -10.414], [4.651, -8.036, -10.412], [1.533, -7.991, -10.322], [4.561, -6.272, -9.783], [3.054, -3.486, -9.785], [4.682, -11.565, -9.783], [1.542, -6.251, -9.773], [3.036, -8.871, -9.779], [0.024, -8.855, -9.771], [0.001, -3.553, -9.689], [4.599, -6.222, -7.888], [4.623, -11.556, -7.888], [3.078, -3.539, -7.889], [1.54, -6.204, -7.874], [3.085, -8.891, -7.878], [-0.014, -8.885, -7.873], [-0.0, -3.553, -7.822], [4.612, -4.442, -7.262], [0.005, -7.106, -7.243], [3.072, -7.11, -7.243], [1.536, -9.764, -7.244], [1.546, -4.435, -7.233], [4.615, -9.779, -7.234], [-0.01, -1.774, -7.232], [1.545, -4.438, -5.345], [-0.003, -1.772, -5.344], [4.614, -4.441, -5.364], [1.538, -9.766, -5.354], [0.003, -7.104, -5.353], [4.611, -9.774, -5.346], [3.074, -7.105, -5.353], [3.08, -3.551, -4.724], [0.0, -8.879, -4.724], [4.614, -11.548, -4.725], [3.076, -8.881, -4.724], [1.539, -6.215, -4.724], [-0.0, -3.553, -4.725], [4.611, -6.215, -4.724], [3.076, -3.552, -2.836], [0.0, -8.879, -2.836], [4.614, -11.543, -2.836], [3.076, -8.879, -2.836], [1.538, -6.215, -2.836], [0.0, -3.552, -2.836], [4.614, -6.215, -2.836], [3.076, -10.655, -2.205], [1.538, -7.991, -2.205], [0.0, -5.327, -2.205], [4.614, -7.991, -2.205], [3.076, -5.327, -2.205], [1.538, -2.664, -2.205], [0.0, 0.0, -2.205], [3.076, -10.655, -0.312], [1.538, -7.991, -0.312], [0.0, -5.327, -0.312], [4.614, -7.991, -0.312], [3.076, -5.327, -0.312], [1.538, -2.664, -0.312], [0.0, 0.0, -0.312], [3.076, -3.552, 0.312], [0.0, -8.879, 0.312], [4.614, -11.543, 0.312], [3.076, -8.879, 0.312], [1.538, -6.215, 0.312], [0.0, -3.552, 0.312], [4.614, -6.215, 0.312], [3.076, -3.552, 2.199], [0.0, -8.879, 2.199], [4.614, -11.543, 2.199], [3.076, -8.879, 2.199], [1.538, -6.215, 2.199], [0.0, -3.552, 2.199], [4.614, -6.215, 2.199], [1.538, -4.44, 2.83], [0.0, -1.776, 2.83], [4.614, -4.44, 2.83], [1.538, -9.767, 2.83], [0.0, -7.103, 2.83], [4.614, -9.767, 2.83], [3.076, -7.103, 2.83], [1.537, -4.435, 4.729], [0.0, -1.777, 4.73], [4.615, -4.436, 4.733], [1.539, -9.762, 4.729], [-0.004, -7.103, 4.73], [4.617, -9.767, 4.735], [3.077, -7.103, 4.73], [3.076, -3.544, 5.342], [-0.003, -8.879, 5.346], [4.614, -11.541, 5.357], [3.08, -8.879, 5.348], [1.534, -6.212, 5.335], [0.001, -3.551, 5.355], [4.617, -6.216, 5.342], [1.534, -6.21, 7.221], [4.619, -6.218, 7.237], [3.079, -3.542, 7.237], [-0.004, -8.88, 7.246], [3.083, -8.879, 7.249], [4.614, -11.543, 7.268], [0.002, -3.554, 7.266], [3.075, -5.326, 7.824], [1.538, -7.982, 7.842], [1.546, -2.662, 7.873], [4.614, -7.984, 7.878], [6.148, -5.334, 7.878], [3.07, -10.652, 7.882], [0.01, -5.335, 7.884], [3.067, -5.325, 9.692], [1.536, -7.971, 9.72], [1.549, -2.665, 9.79], [4.607, -7.969, 9.799], [6.136, -5.34, 9.799], [3.059, -10.661, 9.804], [0.015, -5.336, 9.806], [3.048, -8.852, 10.356], [0.028, -8.864, 10.377], [0.006, -3.545, 10.368], [4.61, -11.555, 10.366], [1.601, -6.222, 10.408], [3.061, -3.611, 10.406], [4.549, -6.173, 10.405], [3.032, -10.563, 12.412], [0.019, -5.409, 12.428], [4.66, -7.975, 12.459], [0.008, -0.036, 12.49], [1.535, -2.654, 12.522], [1.444, -8.049, 12.975], [3.089, -5.296, 13.212], [3.934, -11.753, 14.842], [0.692, -4.123, 14.895], [3.417, -7.971, 15.099], [-0.15, -1.361, 15.437], [1.447, -10.205, 15.46], [0.553, -6.988, 15.648], [3.152, -5.251, 16.474], [4.705, -9.799, 16.996], [2.145, -8.537, 17.885], [0.906, -2.876, 17.811], [-1.354, -7.284, 17.855], [1.162, -5.861, 18.734], [4.565, -6.794, 18.716], [3.657, -3.388, 18.774], [4.674, -9.78, 19.84], [0.044, -8.904, 20.03], [5.333, -4.904, 20.883], [2.416, -7.486, 20.882], [1.625, -3.663, 20.882]]}, "structure_relaxed_in_r2scan": {"lattice_angstrom": [[-1.538, -7.991, 0.0], [6.152, -5.327, 0.0], [1.578, 2.686, 37.477]], "species": ["Hf", "Hf", "Hf", "Sn", "Hf", "Sn", "Sn", "Sn", "Hf", "Hf", "Hf", "Hf", "C", "C", "C", "C", "C", "C", "C", "Si", "Si", "Si", "Si", "Si", "Si", "Si", "C", "C", "C", "C", "C", "C", "C", "Si", "Si", "Si", "Si", "Si", "Si", "Si", "C", "C", "C", "C", "C", "C", "C", "Si", "Si", "Si", "Si", "Si", "Si", "Si", "C", "C", "C", "C", "C", "C", "C", "Si", "Si", "Si", "Si", "Si", "Si", "Si", "C", "C", "C", "C", "C", "C", "C", "Si", "Si", "Si", "Si", "Si", "Si", "Si", "C", "C", "C", "C", "C", "C", "C", "Si", "Si", "Si", "Si", "Si", "Si", "Si", "C", "C", "C", "C", "C", "C", "C", "Si", "Si", "Si", "Si", "Si", "Si", "Si", "C", "C", "C", "C", "C", "C", "C", "Si", "Si", "Si", "Si", "Si", "Si", "Si", "C", "C", "C", "C", "C", "C", "C", "Si", "Si", "Si", "Si", "Si", "Si", "Si", "Hf", "Hf", "Hf", "Hf", "Hf", "Sn", "Hf", "Sn", "Sn", "Sn", "Hf", "Hf", "Hf", "Sn", "Hf", "Sn", "Sn", "Sn", "Hf", "Hf", "Hf", "Sn", "Hf", "Sn", "Sn", "Sn"], "cartesian_positions_angstrom": [[3.594, -10.4, -15.412], [6.093, -5.946, -15.393], [2.574, -4.977, -15.414], [-0.02, -3.558, -14.421], [1.531, -7.983, -14.553], [-0.674, -6.619, -13.436], [3.801, -6.764, -13.421], [1.426, -10.579, -13.425], [0.38, -1.642, -12.177], [1.442, -4.872, -12.17], [4.236, -9.478, -12.204], [4.611, -4.433, -11.954], [6.117, -5.362, -10.436], [3.058, -5.275, -10.435], [3.126, -10.668, -10.43], [1.478, -2.667, -10.386], [0.03, -5.284, -10.382], [4.645, -8.039, -10.397], [1.546, -7.996, -10.325], [4.581, -6.275, -9.785], [3.037, -3.495, -9.778], [4.682, -11.541, -9.779], [1.546, -6.259, -9.757], [3.049, -8.866, -9.757], [0.033, -8.858, -9.767], [-0.002, -3.554, -9.694], [4.599, -6.221, -7.884], [4.623, -11.553, -7.882], [3.078, -3.537, -7.881], [1.539, -6.204, -7.858], [3.085, -8.886, -7.856], [-0.012, -8.882, -7.862], [-0.002, -3.554, -7.816], [4.613, -4.44, -7.266], [0.002, -7.106, -7.241], [3.071, -7.105, -7.24], [1.537, -9.762, -7.241], [1.543, -4.434, -7.234], [4.615, -9.775, -7.231], [-0.007, -1.774, -7.236], [1.543, -4.436, -5.339], [-0.006, -1.772, -5.34], [4.613, -4.441, -5.359], [1.533, -9.766, -5.344], [0.001, -7.101, -5.344], [4.61, -9.773, -5.337], [3.075, -7.106, -5.342], [3.079, -3.551, -4.728], [-0.004, -8.877, -4.726], [4.611, -11.545, -4.728], [3.073, -8.882, -4.726], [1.539, -6.213, -4.727], [-0.001, -3.552, -4.728], [4.611, -6.214, -4.728], [3.076, -3.552, -2.836], [0.0, -8.879, -2.836], [4.614, -11.543, -2.836], [3.076, -8.879, -2.836], [1.538, -6.215, -2.836], [0.0, -3.552, -2.836], [4.614, -6.215, -2.836], [3.076, -10.655, -2.205], [1.538, -7.991, -2.205], [0.0, -5.327, -2.205], [4.614, -7.991, -2.205], [3.076, -5.327, -2.205], [1.538, -2.664, -2.205], [0.0, 0.0, -2.205], [3.076, -10.655, -0.312], [1.538, -7.991, -0.312], [0.0, -5.327, -0.312], [4.614, -7.991, -0.312], [3.076, -5.327, -0.312], [1.538, -2.664, -0.312], [0.0, 0.0, -0.312], [3.076, -3.552, 0.312], [0.0, -8.879, 0.312], [4.614, -11.543, 0.312], [3.076, -8.879, 0.312], [1.538, -6.215, 0.312], [0.0, -3.552, 0.312], [4.614, -6.215, 0.312], [3.076, -3.552, 2.199], [0.0, -8.879, 2.199], [4.614, -11.543, 2.199], [3.076, -8.879, 2.199], [1.538, -6.215, 2.199], [0.0, -3.552, 2.199], [4.614, -6.215, 2.199], [1.538, -4.44, 2.83], [0.0, -1.776, 2.83], [4.614, -4.44, 2.83], [1.538, -9.767, 2.83], [0.0, -7.103, 2.83], [4.614, -9.767, 2.83], [3.076, -7.103, 2.83], [1.536, -4.437, 4.725], [-0.004, -1.774, 4.726], [4.613, -4.435, 4.727], [1.539, -9.76, 4.726], [-0.006, -7.103, 4.727], [4.616, -9.766, 4.73], [3.076, -7.101, 4.726], [3.074, -3.545, 5.343], [-0.005, -8.88, 5.348], [4.611, -11.54, 5.357], [3.079, -8.878, 5.349], [1.532, -6.213, 5.339], [0.001, -3.549, 5.352], [4.614, -6.212, 5.346], [1.532, -6.209, 7.22], [4.619, -6.214, 7.235], [3.072, -3.544, 7.229], [-0.009, -8.88, 7.242], [3.08, -8.881, 7.242], [4.612, -11.536, 7.261], [-0.002, -3.554, 7.255], [3.074, -5.326, 7.839], [1.534, -7.982, 7.843], [1.541, -2.666, 7.873], [4.612, -7.981, 7.871], [6.147, -5.325, 7.882], [3.062, -10.656, 7.884], [0.007, -5.331, 7.889], [3.074, -5.338, 9.703], [1.532, -7.979, 9.713], [1.544, -2.675, 9.77], [4.6, -7.97, 9.78], [6.148, -5.327, 9.792], [3.047, -10.66, 9.788], [0.014, -5.332, 9.801], [3.05, -8.853, 10.346], [0.029, -8.882, 10.384], [-0.004, -3.54, 10.386], [4.6, -11.536, 10.392], [1.6, -6.232, 10.42], [3.05, -3.626, 10.441], [4.569, -6.176, 10.416], [3.0, -10.515, 12.369], [0.02, -5.399, 12.396], [4.646, -7.991, 12.458], [0.004, -0.055, 12.444], [1.546, -2.629, 12.513], [1.433, -8.017, 13.05], [3.133, -5.235, 13.514], [4.017, -11.668, 14.75], [0.612, -4.053, 14.873], [3.419, -7.909, 15.178], [-0.192, -1.285, 15.439], [1.456, -10.189, 15.478], [0.565, -6.928, 15.698], [3.067, -5.173, 16.583], [4.7, -9.782, 17.051], [2.098, -8.497, 17.934], [0.919, -2.784, 17.834], [-1.391, -7.267, 17.907], [1.124, -5.824, 18.826], [4.544, -6.76, 18.802], [3.641, -3.335, 18.862], [4.652, -9.732, 19.933], [0.028, -8.846, 20.131], [5.317, -4.825, 20.942], [2.42, -7.437, 20.934], [1.572, -3.629, 20.939]]}}, {"contact_face": "(111)", "contact_strains_percent": [2.0, 2.0], "area_angstrom2": 57.4, "formula": "C63Hf21Si65Sn16", "electron_barrier_eV": 0.99, "hole_barrier_eV": 2.14, "interface_energy_J_per_m2": 1.35, "rough_electron_barrier_at_the_opposite_face_eV": 1.1, "k_mesh": [4, 4, 1], "largest_force_eV_per_angstrom": 0.081, "relaxation_settled": true, "thickest_mixed_layer_angstrom": 0.4, "contact_atoms": 37, "contact_atoms_over_3.6_angstrom_from_the_semiconductors": 20, "structure_from_the_learned_potential": {"lattice_angstrom": [[-1.538, 7.991, 0.0], [-6.152, -5.327, 0.0], [-3.141, 0.179, 37.353]], "species": ["Hf", "Hf", "Hf", "Hf", "Sn", "Sn", "Sn", "Sn", "Hf", "Hf", "Hf", "Hf", "Hf", "C", "C", "C", "C", "C", "C", "C", "Si", "Si", "Si", "Si", "Si", "Si", "Si", "C", "C", "C", "C", "C", "C", "C", "Si", "Si", "Si", "Si", "Si", "Si", "Si", "C", "C", "C", "C", "C", "C", "C", "Si", "Si", "Si", "Si", "Si", "Si", "Si", "C", "C", "C", "C", "C", "C", "C", "Si", "Si", "Si", "Si", "Si", "Si", "Si", "C", "C", "C", "C", "C", "C", "C", "Si", "Si", "Si", "Si", "Si", "Si", "Si", "C", "C", "C", "C", "C", "C", "C", "Si", "Si", "Si", "Si", "Si", "Si", "Si", "C", "C", "C", "C", "C", "C", "C", "Si", "Si", "Si", "Si", "Si", "Si", "Si", "C", "C", "C", "C", "C", "C", "C", "Si", "Si", "Si", "Si", "Si", "Si", "Si", "C", "C", "C", "C", "C", "C", "C", "Si", "Si", "Si", "Si", "Si", "Si", "Si", "Si", "Si", "Hf", "Hf", "Hf", "Sn", "Hf", "Sn", "Sn", "Sn", "Hf", "Hf", "Hf", "Sn", "Hf", "Sn", "Sn", "Sn", "Hf", "Hf", "Hf", "Sn", "Hf", "Sn", "Sn", "Sn"], "cartesian_positions_angstrom": [[-3.426, -0.095, -15.49], [-6.049, -4.985, -15.473], [-2.828, 5.076, -15.476], [-6.152, -1.784, -15.035], [-4.611, 2.662, -14.515], [-7.006, 0.581, -13.484], [-1.628, 1.631, -13.489], [-3.679, -2.221, -13.488], [-1.539, -0.889, -12.25], [-3.11, 3.858, -12.218], [-4.328, 0.764, -12.221], [-6.404, 3.362, -12.221], [-6.151, -1.777, -11.861], [-4.616, 2.661, -10.552], [-1.574, 7.94, -10.422], [-3.103, 5.38, -10.421], [-3.018, -0.007, -10.422], [-1.562, 2.785, -10.387], [-4.711, -2.746, -10.385], [-6.036, -0.044, -10.385], [-4.661, 4.454, -9.821], [-3.039, 1.804, -9.821], [-6.146, 1.726, -9.819], [-6.239, -3.605, -9.734], [-4.529, -0.937, -9.732], [-1.542, 4.536, -9.733], [-1.54, -0.892, -9.654], [-4.617, 4.427, -7.911], [-3.084, 1.781, -7.911], [-6.142, 1.776, -7.91], [-6.182, -3.562, -7.857], [-1.531, 4.467, -7.856], [-4.593, -0.912, -7.855], [-1.539, -0.89, -7.812], [-4.609, 0.885, -7.258], [-6.154, 3.546, -7.258], [-3.078, 3.554, -7.258], [-6.152, -1.779, -7.238], [-1.559, 0.896, -7.218], [-1.519, 6.226, -7.218], [-3.075, -1.802, -7.218], [-1.547, 0.89, -5.34], [-3.077, 3.552, -5.363], [-6.152, -1.776, -5.352], [-1.53, 6.222, -5.34], [-3.073, -1.786, -5.34], [-4.612, 0.887, -5.363], [-6.152, 3.549, -5.363], [-6.152, -3.553, -4.723], [-1.538, 4.439, -4.723], [-4.613, -0.889, -4.723], [-6.146, 1.777, -4.721], [-1.538, -0.889, -4.716], [-3.081, 1.779, -4.721], [-4.615, 4.432, -4.721], [-6.152, -3.552, -2.836], [-1.538, 4.44, -2.836], [-4.614, -0.888, -2.836], [-6.152, 1.776, -2.836], [-1.538, -0.888, -2.836], [-3.076, 1.776, -2.836], [-4.614, 4.44, -2.836], [-4.614, -2.664, -2.205], [-6.152, 0.0, -2.205], [-3.076, 0.0, -2.205], [-4.614, 2.664, -2.205], [0.0, 0.0, -2.205], [-1.538, 2.664, -2.205], [-3.076, 5.327, -2.205], [-4.614, -2.664, -0.312], [-6.152, 0.0, -0.312], [-3.076, 0.0, -0.312], [-4.614, 2.664, -0.312], [0.0, 0.0, -0.312], [-1.538, 2.664, -0.312], [-3.076, 5.327, -0.312], [-6.152, -3.552, 0.312], [-1.538, 4.44, 0.312], [-4.614, -0.888, 0.312], [-6.152, 1.776, 0.312], [-1.538, -0.888, 0.312], [-3.076, 1.776, 0.312], [-4.614, 4.44, 0.312], [-6.152, -3.552, 2.199], [-1.538, 4.44, 2.199], [-4.614, -0.888, 2.199], [-6.152, 1.776, 2.199], [-1.538, -0.888, 2.199], [-3.076, 1.776, 2.199], [-4.614, 4.44, 2.199], [-1.538, 0.888, 2.83], [-3.076, 3.552, 2.83], [-6.152, -1.776, 2.83], [-1.538, 6.215, 2.83], [-3.076, -1.776, 2.83], [-4.614, 0.888, 2.83], [-6.152, 3.552, 2.83], [-1.532, 0.893, 4.726], [-3.074, 3.552, 4.729], [-6.143, -1.772, 4.733], [-1.544, 6.218, 4.727], [-3.082, -1.77, 4.734], [-4.614, 0.883, 4.735], [-6.151, 3.545, 4.725], [-6.14, -3.549, 5.344], [-1.531, 4.441, 5.338], [-4.614, -0.886, 5.376], [-6.156, 1.766, 5.346], [-1.545, -0.878, 5.345], [-3.073, 1.771, 5.341], [-4.619, 4.441, 5.336], [-4.622, 4.44, 7.221], [-1.529, 4.441, 7.226], [-3.071, 1.772, 7.231], [-1.55, -0.866, 7.243], [-6.162, 1.759, 7.245], [-6.13, -3.544, 7.243], [-4.615, -0.882, 7.312], [-3.077, 5.33, 7.806], [-4.616, 2.658, 7.823], [-6.151, -5.321, 7.852], [-1.53, 2.663, 7.831], [-6.175, -0.003, 7.921], [-4.593, -2.67, 7.908], [-3.075, 0.024, 7.919], [-3.077, 5.325, 9.655], [-4.617, 2.648, 9.687], [-1.521, 2.653, 9.707], [-0.004, 0.011, 9.758], [-4.578, -2.681, 9.868], [-6.205, -0.006, 9.882], [-3.069, 0.038, 9.88], [-6.146, 1.835, 10.39], [-4.497, 4.369, 10.372], [-1.51, -0.929, 10.356], [-1.661, 4.375, 10.408], [-3.074, 1.901, 10.424], [-4.622, -0.875, 10.433], [-6.166, -3.553, 10.37], [-5.776, 2.558, 12.791], [-2.852, 6.216, 12.605], [-6.37, -0.035, 12.418], [-4.218, -2.703, 12.468], [-3.213, 0.256, 12.497], [-0.629, 1.342, 13.025], [-3.126, 3.553, 13.081], [-6.619, -1.664, 14.804], [-4.606, 1.403, 14.833], [-2.832, -1.789, 14.842], [-1.411, 6.494, 15.107], [-6.248, 4.008, 15.353], [-1.859, 0.997, 15.663], [-3.176, 3.774, 16.41], [-4.719, -0.695, 16.903], [-5.948, 1.879, 17.66], [-6.28, -2.998, 17.76], [-1.9, -1.035, 17.76], [-2.913, 1.729, 18.654], [-5.008, 4.498, 18.687], [-1.505, 4.95, 18.692], [-4.662, -0.702, 19.738], [-0.071, 0.172, 19.882], [-1.021, 2.683, 20.733], [-3.301, 6.089, 20.76], [-5.107, 2.401, 20.73]]}, "structure_relaxed_in_r2scan": {"lattice_angstrom": [[-1.538, 7.991, 0.0], [-6.152, -5.327, 0.0], [-3.161, 0.169, 37.477]], "species": ["Hf", "Hf", "Hf", "Hf", "Sn", "Sn", "Sn", "Sn", "Hf", "Hf", "Hf", "Hf", "Hf", "C", "C", "C", "C", "C", "C", "C", "Si", "Si", "Si", "Si", "Si", "Si", "Si", "C", "C", "C", "C", "C", "C", "C", "Si", "Si", "Si", "Si", "Si", "Si", "Si", "C", "C", "C", "C", "C", "C", "C", "Si", "Si", "Si", "Si", "Si", "Si", "Si", "C", "C", "C", "C", "C", "C", "C", "Si", "Si", "Si", "Si", "Si", "Si", "Si", "C", "C", "C", "C", "C", "C", "C", "Si", "Si", "Si", "Si", "Si", "Si", "Si", "C", "C", "C", "C", "C", "C", "C", "Si", "Si", "Si", "Si", "Si", "Si", "Si", "C", "C", "C", "C", "C", "C", "C", "Si", "Si", "Si", "Si", "Si", "Si", "Si", "C", "C", "C", "C", "C", "C", "C", "Si", "Si", "Si", "Si", "Si", "Si", "Si", "C", "C", "C", "C", "C", "C", "C", "Si", "Si", "Si", "Si", "Si", "Si", "Si", "Si", "Si", "Hf", "Hf", "Hf", "Sn", "Hf", "Sn", "Sn", "Sn", "Hf", "Hf", "Hf", "Sn", "Hf", "Sn", "Sn", "Sn", "Hf", "Hf", "Hf", "Sn", "Hf", "Sn", "Sn", "Sn"], "cartesian_positions_angstrom": [[-3.416, -0.078, -15.508], [-6.01, -4.973, -15.51], [-2.811, 5.043, -15.503], [-6.146, -1.782, -14.976], [-4.602, 2.659, -14.569], [-7.005, 0.579, -13.501], [-1.607, 1.627, -13.506], [-3.675, -2.219, -13.507], [-1.54, -0.895, -12.274], [-3.133, 3.865, -12.272], [-4.312, 0.767, -12.275], [-6.402, 3.349, -12.281], [-6.151, -1.776, -11.813], [-4.618, 2.663, -10.539], [-1.564, 7.945, -10.422], [-3.104, 5.369, -10.421], [-3.022, 0.001, -10.421], [-1.556, 2.769, -10.377], [-4.699, -2.735, -10.374], [-6.05, -0.036, -10.38], [-4.653, 4.446, -9.823], [-3.052, 1.802, -9.826], [-6.142, 1.741, -9.824], [-6.223, -3.607, -9.73], [-4.53, -0.921, -9.732], [-1.55, 4.527, -9.733], [-1.538, -0.889, -9.682], [-4.619, 4.429, -7.905], [-3.084, 1.785, -7.907], [-6.142, 1.777, -7.906], [-6.18, -3.56, -7.85], [-1.531, 4.467, -7.852], [-4.594, -0.907, -7.852], [-1.539, -0.888, -7.829], [-4.61, 0.891, -7.259], [-6.152, 3.546, -7.258], [-3.08, 3.554, -7.259], [-6.152, -1.776, -7.241], [-1.56, 0.895, -7.226], [-1.522, 6.23, -7.226], [-3.072, -1.798, -7.226], [-1.549, 0.889, -5.34], [-3.076, 3.553, -5.358], [-6.152, -1.776, -5.348], [-1.532, 6.223, -5.34], [-3.073, -1.785, -5.34], [-4.613, 0.887, -5.357], [-6.153, 3.551, -5.357], [-6.154, -3.552, -4.725], [-1.538, 4.441, -4.725], [-4.613, -0.889, -4.725], [-6.148, 1.778, -4.723], [-1.538, -0.888, -4.719], [-3.081, 1.779, -4.723], [-4.614, 4.434, -4.723], [-6.152, -3.552, -2.836], [-1.538, 4.44, -2.836], [-4.614, -0.888, -2.836], [-6.152, 1.776, -2.836], [-1.538, -0.888, -2.836], [-3.076, 1.776, -2.836], [-4.614, 4.44, -2.836], [-4.614, -2.664, -2.205], [-6.152, 0.0, -2.205], [-3.076, 0.0, -2.205], [-4.614, 2.664, -2.205], [0.0, 0.0, -2.205], [-1.538, 2.664, -2.205], [-3.076, 5.327, -2.205], [-4.614, -2.664, -0.312], [-6.152, 0.0, -0.312], [-3.076, 0.0, -0.312], [-4.614, 2.664, -0.312], [0.0, 0.0, -0.312], [-1.538, 2.664, -0.312], [-3.076, 5.327, -0.312], [-6.152, -3.552, 0.312], [-1.538, 4.44, 0.312], [-4.614, -0.888, 0.312], [-6.152, 1.776, 0.312], [-1.538, -0.888, 0.312], [-3.076, 1.776, 0.312], [-4.614, 4.44, 0.312], [-6.152, -3.552, 2.199], [-1.538, 4.44, 2.199], [-4.614, -0.888, 2.199], [-6.152, 1.776, 2.199], [-1.538, -0.888, 2.199], [-3.076, 1.776, 2.199], [-4.614, 4.44, 2.199], [-1.538, 0.888, 2.83], [-3.076, 3.552, 2.83], [-6.152, -1.776, 2.83], [-1.538, 6.215, 2.83], [-3.076, -1.776, 2.83], [-4.614, 0.888, 2.83], [-6.152, 3.552, 2.83], [-1.532, 0.894, 4.722], [-3.074, 3.552, 4.725], [-6.142, -1.773, 4.728], [-1.542, 6.218, 4.724], [-3.078, -1.769, 4.73], [-4.614, 0.886, 4.731], [-6.15, 3.548, 4.72], [-6.141, -3.549, 5.346], [-1.53, 4.441, 5.339], [-4.612, -0.884, 5.371], [-6.156, 1.771, 5.347], [-1.54, -0.876, 5.347], [-3.073, 1.773, 5.342], [-4.617, 4.442, 5.335], [-4.617, 4.44, 7.212], [-1.529, 4.441, 7.22], [-3.07, 1.775, 7.227], [-1.542, -0.868, 7.241], [-6.159, 1.769, 7.239], [-6.133, -3.545, 7.238], [-4.611, -0.881, 7.298], [-3.073, 5.329, 7.813], [-4.612, 2.662, 7.831], [-6.147, -5.316, 7.869], [-1.529, 2.664, 7.844], [-6.17, 0.004, 7.904], [-4.594, -2.672, 7.896], [-3.068, 0.023, 7.911], [-3.071, 5.331, 9.658], [-4.61, 2.661, 9.692], [-1.523, 2.664, 9.712], [0.007, 0.028, 9.766], [-4.578, -2.674, 9.834], [-6.191, 0.013, 9.838], [-3.057, 0.04, 9.861], [-6.137, 1.844, 10.415], [-4.504, 4.393, 10.365], [-1.49, -0.927, 10.38], [-1.635, 4.392, 10.408], [-3.074, 1.907, 10.444], [-4.624, -0.872, 10.411], [-6.172, -3.526, 10.416], [-5.809, 2.563, 12.825], [-2.846, 6.17, 12.62], [-6.396, -0.036, 12.405], [-4.264, -2.715, 12.425], [-3.187, 0.185, 12.419], [-0.618, 1.276, 13.111], [-3.178, 3.534, 13.296], [-6.628, -1.665, 14.843], [-4.63, 1.296, 14.773], [-2.881, -1.78, 14.825], [-1.442, 6.57, 15.062], [-6.243, 3.987, 15.401], [-1.915, 0.995, 15.734], [-3.21, 3.766, 16.421], [-4.706, -0.702, 16.974], [-5.972, 1.853, 17.669], [-6.318, -3.003, 17.798], [-1.869, -1.052, 17.792], [-2.934, 1.716, 18.709], [-5.034, 4.497, 18.697], [-1.519, 4.929, 18.726], [-4.674, -0.738, 19.823], [-0.064, 0.161, 19.938], [-1.056, 2.69, 20.812], [-3.307, 6.034, 20.813], [-5.072, 2.412, 20.776]]}}], "notes_on_the_results": {"notes": ["the search could add or remove atoms at the chemical potentials given, as if from a reservoir, and the interface energy includes what that gained; had the two crystals been their only source, with pure elements left over, the same cells would give 1.63 J/m², or less if those elements reacted in turn"]}, "run_times": ["structure search with the learned potential PET-MAD, 2 runs (164 to 165 atoms): 700 to 896 s each on 16 vCPUs (AMD EPYC).", "r²SCAN relaxation in our DFT code, 2 runs (164 to 165 atoms): 127 to 202 s each on 16 vCPUs (AMD EPYC).", "r²SCAN single point in our DFT code (164 atoms): 1,304 s on 16 vCPUs (Intel Xeon).", "r²SCAN single point in our DFT code (165 atoms): 147 s on 16 vCPUs (AMD EPYC)."]}